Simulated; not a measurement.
{"formula": "SrTiO3", "space_group": "R-3c", "property": "point defect", "of": {"defect": "Al on Ti's site"}, "method": {"name": "r²SCAN supercell at one k-point, searched from several starting structures in PBEsol, relaxed in VASP, given its energies by single points in our DFT code, corrected for its size, and set against HSE06's band edges", "program": "VASP 6.6.1 for the supercells' structures, with our DFT code for their energies, our DFT code for the band edges and the permittivity, and pydefect 0.10.1 for the correction", "known_error": "Twenty-four acceptors' levels were 0.26 eV from measured ones on average, and mostly too deep; formation energies were 0.5 eV off for Schottky and Frenkel pairs, nearly all in halides, and a like calculation of neutral oxygen vacancies was 0.8 eV off. All those tests but the oxygen vacancies' had VASP's energies for the supercells, and not our DFT code's. The cells weren't relaxed again in our DFT code, which would usually change the energies only slightly."}, "notes": ["Charges from +1 to −1 were calculated, in a supercell of 60 atoms whose images lie 9.6 Å apart. There, at one mean-value k-point, away from Γ, VASP relaxed nine defect structures with PBEsol, and then, with r²SCAN, the best at each charge that the defect held. A relaxation stops, often at its first step in the second functional, once it is predicted to gain under 4 meV more in the first or 8 meV in the second, and that gain is counted. One that runs out of steps may have up to 50 meV left. The size correction (after Kumagai and Oba) uses a static permittivity taken as over 200. In our DFT code's perturbation theory with r²SCAN a polar vibration is imaginary, at 92i cm⁻¹, so the crystal has no static permittivity of its own, and that vibration is taken as real and very soft.", "This Al has no valence electron left to give once the defect's charge is −1, so at +1 the further holes are on the host's atoms. Only the nearest neighbours are listed, so longer bonds may be left out. In such a compound of Ti, HSE06's gap may be too wide as well as too narrow, and the levels' depths err with it. The edges' error also passes into the formation energies of charged states, and of those with a shallow or localised carrier.", "The remaining notes are on the crystal's structure and ground state.", "The gap in r²SCAN is typically 20 to 30% too narrow, by our tests."], "caution": "Some of these results are doubtful; see the notes after them.", "structure": {"cell": {"a": 5.526, "c": 13.518}, "sites": [["Sr", "6a", 0, 0, 0.25], ["Ti", "6b", 0, 0, 0], ["O", "18e", 0.4815, 0, 0.25]], "relaxed_in": "r²SCAN", "starting_structure": "a calculated one from the Open Quantum Materials Database"}, "values": {"host_band_gap_eV": 3.4, "stable_charges": [-1], "further_charges_may_be_stable": true, "transition_levels": [], "formation_energy_with_fermi_level_at_valence_band_top_eV": {"-1": 1.63}, "formation_energy_with_fermi_level_in_mid_gap_eV": -0.07, "growth_for_these_energies": {"favours_the_defect": "most", "chemical_potentials_from_elements_at_0_K_eV": {"Al": -6.88, "Ti": -8.86}, "in_equilibrium_with": ["O₂ gas at 1000 K and 1 bar", "solid Sr₄Ti₃O₁₀ from the Materials Project", "solid Sr₃Al₄O₉ (structure by analogy)"]}}, "ground_state": {"method": "r²SCAN", "program": "our DFT code", "energy_above_hull_meV_per_atom": 0, "magnetic_order": "none"}, "notes_on_the_results": {"notes": ["By its imaginary polar vibration the perfect crystal would distort at 0 K, and these numbers are for the undistorted form.", "Aligned by the mean electrostatic potential, HSE06's valence-band top lies 0.70 eV below r²SCAN's, and its conduction-band bottom 0.40 eV above r²SCAN's, whose gap is 2.31 eV with the supercell's settings. Unless it is said below, a deep level stays put while those edges move, so its depth changes by that edge's shift.", "The formation energies and levels are from single points in our DFT code with r²SCAN, at the same k-point, on the structures that VASP relaxed: the perfect cell's and the defect's at charges of +1 and −1, and also as the trapped hole distorts it. The elements' energies are our DFT code's too, as the chemical potentials are. The structures, the spins, the orbitals that decide which states count and the relaxation that follows a capture are VASP's. So are r²SCAN's own gap and band edges above.", "At a charge of −1, it has 6 O at 1.93 Å, where Ti had 6 O at 1.96 Å. At a charge of +1, it has 6 O at 1.79 to 1.95 Å, where Ti had 6 O at 1.96 Å, and one O atom has moved 1.0 Å off its site, and two O have formed a bond of 1.54 Å.", "The following capture's numbers are only for information, and aren't settled, since the energy of one of its two charges isn't. At a charge of 0 the defect can capture an electron from the conduction-band bottom, which frees 3.00 eV. The atoms then move, by 1.9 amu^½ Å in mass-weighted distance, and give 0.96 eV to phonons, so the emission peaks at 2.04 eV. Of that relaxation, 0.36 eV is the correction for the cell's size, mostly for the ions' polarisation beyond it. The motion and its forces are only those within the cell. By the forces that set off that motion, the phonons' mean energy is 60 meV, and so the Huang–Rhys factor is 16. That makes the band 0.56 eV wide at half its height in the cold, and 0.62 eV at 300 K. The two states' parabolas cross 1.1 eV up, which is the classical barrier to capture without light. Any error in HSE06's gap passes into these energies. This capture is at the level (0/−1), 0.40 eV above the valence-band top and 3.00 eV below the conduction-band bottom. That isn't among the levels above, since the state at a charge of 0 misses being stable by 0.08 eV where it comes nearest. In that state the hole traps itself. 58% of its orbital is on one O, with 18% in all on two more O nearby. The first O's bond to Ti, of 1.91 Å, lengthens by 0.22 Å, its bond to Al, of 1.93 Å, shortens by 0.03 Å, and its 4 bonds to Sr, of 2.67 to 2.85 Å, change by between −0.02 and +0.07 Å.", "At a charge of +1, but for the move of the valence-band top to HSE06's, holes are bound hardly more deeply than in the perfect crystal, if at all, and may lie on the host. So that charge isn't counted. Whether a charge more positive than −1 is stable isn't known, since that turns on an energy that this method can't give.", "These numbers aren't settled, and are only for information. With the Fermi level at the valence-band top, the formation energy came out at 0.66 eV at a charge of +1 and 1.22 eV at 0. Counted from the valence-band top, the runs put the level (+1/−1) at 0.48 eV.", "O₂ is taken as no richer than at 1000 K and 1 bar, and all else is at 0 K. With the Fermi level less than 1.78 eV below the conduction-band bottom its energy is below zero, so it would form until it had pushed the Fermi level back."]}, "run_times": {"this_property": ["Our DFT code, r²SCAN single point, 6 runs: from 6 s (10 atoms, 4×4×4 k-mesh) to 33 s (60 atoms, 1 k-point, charged cell) on 4 vCPUs, summing to 2.2 min.", "Our DFT code, HSE06 single point (10 atoms, 4×4×4 k-mesh): 10 s on 16 vCPUs (AMD EPYC).", "Our DFT code, r²SCAN single point with band energies, 2 runs (10 atoms, 243 k-points): 7 s (bands at 4 k-points) and 11 s (bands at 16 k-points) on 4 vCPUs.", "Our DFT code, r²SCAN DFPT Γ-point phonons, permittivity and Born charges with their ground state (10 atoms, 5×5×5 k-mesh, further k-points of its own for the field's response): 19 s on 16 vCPUs (AMD EPYC).", "pydefect, finite-size charge corrections, 15 runs: 2 to 4 s each on 4 vCPUs, summing to 43 s.", "Its runs, timed or not, include those on the perfect crystal, and any on an element, but not those behind its hull of competing phases."]}}